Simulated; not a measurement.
{"formula": "ErCu3Fe4O12", "space_group": "Im-3", "property": "Bader charges", "method": {"name": "r²SCAN+U (U = 3 eV on Cu and 2.5 eV on Fe), with Bader's analysis of the density", "program": "our DFT code", "known_error": "In our tests on ten compounds of lanthanides with 4f in the core, our DFT code's charge on the lanthanide was 0.03 to 0.08 e higher than VASP's, and no other element's differed by more."}, "notes": ["A Bader charge is not an oxidation state: in a salt it's usually smaller, and in an alloy it also counts how the atoms share the space.", "Our own script averages the atoms' charges, and gives any maximum of the density on a bond between two like atoms of a non-metal or metalloid to those atoms.", "The remaining notes are on the crystal's structure and ground state.", "The measured crystal that matches it was made under high pressure, and may be only metastable at normal pressure.", "Er is calculated as trivalent, with its 4f electrons held in the core, so their moment and levels are left out. Its PAW file is pslibrary's, regenerated with an added f projector that was set by agreement with VASP.", "In our tests on oxides, the gap in r²SCAN with a U missed measured ones by 0.5 eV on average, and was about as often too wide as too narrow.", "r²SCAN+U can choose the wrong magnetic order, or give one to a crystal that really has none."], "values": {"mean_charges_e": {"Er": 2.24, "Cu": 1.27, "Fe": 1.93, "O": -1.15}, "mean_basin_volumes_Å3": {"Er": 12.3, "Cu": 9.2, "Fe": 7.2, "O": 10.9}}, "structure": {"cell": {"a": 7.355}, "sites": [["Er", "2a", 0, 0, 0], ["Cu", "6b", 0, 0.5, 0.5], ["Fe", "8c", 0.25, 0.25, 0.25], ["O", "24g", 0, 0.1647, 0.3067]], "relaxed_in": "r²SCAN+U (U = 3 eV on Cu and 2.5 eV on Fe)", "starting_structure": "a measured one from the Crystallography Open Database"}, "ground_state": {"method": "r²SCAN+U", "program": "our DFT code", "energy_above_hull_meV_per_atom": 56, "magnetic_order_without_4f_moments": "antiferromagnetic"}, "notes_on_the_results": {"notes": ["The remaining notes are on the crystal's structure and ground state.", "Against the structure on which the magnetic orders were first compared, the lowest one's relaxation shifts atoms by up to 0.10 Å."]}, "run_times": {"this_property": ["Our DFT code, r²SCAN+U single point with Bader charges (40 atoms, 5×5×5 k-mesh, spin-polarised): 28 s on 16 vCPUs (AMD EPYC)."]}}